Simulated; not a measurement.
{"formula": "ScWN3", "space_group": "P2_1/m", "property": "point defect", "of": {"defect": "Nb on W's site"}, "method": {"name": "r²SCAN supercell at one k-point, searched from several starting structures in PBEsol, relaxed in VASP, given its energies by single points in our DFT code, corrected for its size, and set against HSE06's band edges", "program": "VASP 6.6.1 for the supercells' structures, with our DFT code for their energies, our DFT code for the band edges and the permittivity, and pydefect 0.10.1 for the correction", "known_error": "Twenty-four acceptors' levels were 0.26 eV from measured ones on average, and mostly too deep; formation energies were 0.5 eV off for Schottky and Frenkel pairs, nearly all in halides, and a like calculation of neutral oxygen vacancies was 0.8 eV off. All those tests but the oxygen vacancies' had VASP's energies for the supercells, and not our DFT code's. The cells weren't relaxed again in our DFT code, which would usually change the energies only slightly."}, "notes": ["Charges from +3 to −1 were calculated, in a supercell of 80 atoms whose images lie 10.6 Å apart. There, at one mean-value k-point, away from Γ, VASP relaxed 16 defect structures with PBEsol, and then, with r²SCAN, the best at each charge that the defect held. A relaxation stops, often at its first step in the second functional, once it is predicted to gain under 4 meV more in the first or 8 meV in the second, and that gain is counted. One that runs out of steps may have up to 50 meV left. The size correction (after Kumagai and Oba) uses a static permittivity of 14 to 24 by axis.", "Where Nb has a partly filled d or f shell, its levels are less sure, since r²SCAN misplaces such a shell.", "This Nb has no valence electron left to give once the defect's charge is −1, so at +3 the further holes are on the host's atoms. Only the nearest neighbours are listed, so longer bonds may be left out. HSE06 often makes so wide a gap too narrow, by a few tenths of an eV or, in the widest, by over 2 eV, so levels may lie further from one edge or both than is given, and one just inside the true gap may be missed. The edges' error also passes into the formation energies of charged states, and of those with a shallow or localised carrier.", "The remaining notes are on the crystal's structure and ground state.", "The gap in r²SCAN is typically 20 to 30% too narrow, by our tests."], "caution": "Some of these results are doubtful; see the notes after them.", "structure": {"cell": {"a": 5.319, "b": 3.466, "c": 7.907, "beta": 107.91}, "sites": [["Sc", "2e", 0.0291, 0.25, 0.3276], ["W", "2e", 0.4823, 0.25, 0.8165], ["N", "2e", 0.2062, 0.25, 0.606], ["N", "2e", 0.6291, 0.25, 0.1129], ["N", "2e", 0.783, 0.25, 0.759]], "relaxed_in": "r²SCAN", "starting_structure": "a calculated one from the Open Quantum Materials Database"}, "values": {"host_band_gap_eV": 2.58, "stable_charges": null, "transition_levels": [{"charges": "+3/-1", "above_valence_band_eV": null, "below_conduction_band_eV": null}], "formation_energy_with_fermi_level_at_valence_band_top_eV": {"+3": null, "+2": null, "+1": null, "-1": 2.61}, "formation_energy_with_fermi_level_in_mid_gap_eV": 1.31, "growth_for_these_energies": {"chemical_potentials_from_elements_at_0_K_eV": {"Nb": -3.14, "W": -1.4}, "in_equilibrium_with": ["solid ScN from the Materials Project", "solid W₂N₃ from the Materials Project", "solid ScNbN₂ (structure by analogy)"]}}, "ground_state": {"method": "r²SCAN", "program": "our DFT code", "energy_above_hull_meV_per_atom": 4, "magnetic_order": "none"}, "notes_on_the_results": {"notes": ["Aligned by the mean electrostatic potential, HSE06's valence-band top lies 0.43 eV below r²SCAN's, and its conduction-band bottom 0.34 eV above r²SCAN's, whose gap is 1.81 eV with the supercell's settings. These values leave out spin–orbit coupling, which hardly changes the ground state's gap. Unless it is said below, a deep level stays put while those edges move, so its depth changes by that edge's shift.", "The formation energies and levels are from single points in our DFT code with r²SCAN, at the same k-point, on the structures that VASP relaxed: the perfect cell's and the defect's at charges of +3, +2, +1, 0 and −1, and also as the trapped hole distorts it. The elements' energies are our DFT code's too, as the chemical potentials are. The structures, the spins, the orbitals that decide which states count and the relaxation that follows a capture are VASP's. So are r²SCAN's own gap and band edges above.", "At a charge of −1, it has 5 N at 1.86 to 2.24 Å, where W had 5 N at 1.79 to 2.23 Å. At a charge of +3, it has 5 N at 1.92 to 2.18 Å, where W had 5 N at 1.79 to 2.23 Å, and lies 0.3 Å off the site, and 2 N atoms have moved 1.0 to 1.1 Å off their sites, and two N have formed a bond of 1.25 Å.", "By these energies the crystal can't form from N₂ at 1000 K and 1 bar (−1.03 eV for N), so, of the growths that its competing phases allow, the one that needs the least of that gas is taken, whether or not it is the best. These energies put the crystal 3 meV per atom above its competing phases of other formulas, which is within the functional's error, so it is taken as level with them, which narrows the chemical potentials' range or fixes them.", "The following capture's numbers are only for information, and aren't settled, since one of its two states is never stable. At a charge of 0 the defect can capture an electron from the conduction-band bottom, which frees 2.26 eV. The atoms then move, by 1.3 amu^½ Å in mass-weighted distance, and give 0.38 eV to phonons, so the emission peaks at 1.87 eV. Of that relaxation, 0.15 eV is the correction for the cell's size, mostly for the ions' polarisation beyond it. The motion and its forces are only those within the cell. By the forces that set off that motion, the phonons' mean energy is 54 meV, and so the Huang–Rhys factor is 7.1. That makes the band 0.34 eV wide at half its height in the cold, and 0.38 eV at 300 K. The two states' parabolas cross 2.3 eV up, which is the classical barrier to capture without light. Any error in HSE06's gap passes into these energies. This capture is at the level (0/−1), 0.33 eV above the valence-band top and 2.26 eV below the conduction-band bottom. That isn't among the levels above, since the state at a charge of 0 didn't come out stable. In that state the hole traps itself. 30% of its orbital is on one N, with 19% on another N nearby. The first N's bond to Nb, of 1.94 Å, lengthens by 0.01 Å, and its 3 bonds to Sc, of 2.07 to 2.23 Å, lengthen by between 0.02 and 0.10 Å.", "With the Fermi level at the valence-band top, the formation energy is 2.28 eV at a charge of 0. By these runs that charge is never stable.", "With the Fermi level near enough to the valence-band top its energy is below zero, so it would form until it had pushed the Fermi level back.", "With two or more holes, this defect may have a lower structure than the search found, since the atoms around it can then bond or move in more ways than were tried. So the values that this is likeliest to change aren't given, and the others are for the structures that were found."]}, "run_times": {"this_property": ["Our DFT code, r²SCAN single point (10 atoms, 72 k-points): 7 s on 4 vCPUs (AMD EPYC).", "Our DFT code, HSE06 single point with band energies (10 atoms, 72 k-points, bands at 4 k-points): 72 s on 16 vCPUs (AMD EPYC).", "Our DFT code, r²SCAN single point with band energies (10 atoms, 150 k-points, bands at 4 k-points): 8 s on 4 vCPUs (AMD EPYC).", "Our DFT code, r²SCAN DFPT Γ-point phonons, permittivity and Born charges with their ground state (10 atoms, 120 k-points, further k-points of its own for the field's response): 31 s on 16 vCPUs (AMD EPYC).", "pydefect, finite-size charge corrections, 25 runs: 2 to 4 s each on 4 vCPUs, summing to 70 s.", "Our DFT code, r²SCAN single point, 7 runs (80 atoms, 1 k-point): from 32 s to 73 s (spin-polarised) on 4 vCPUs (Intel Xeon), summing to 6.0 min.", "Our DFT code, r²SCAN single point with band energies (10 atoms, 150 k-points, bands at 18 k-points): 17 s on 4 vCPUs (Intel Xeon).", "Its runs, timed or not, include those on the perfect crystal, and any on an element, but not those behind its hull of competing phases."]}}